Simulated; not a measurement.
{"formula": "TiRe", "space_group": "Pm-3m", "property": "dilute substitutional solute", "of": {"solute": "Cu"}, "method": {"name": "r²SCAN supercell, relaxed in a fixed cell and corrected for its strain", "program": "dft", "known_error": "In pure non-magnetic metals, plain r²SCAN missed 22 measured heats of solution by 0.13 eV on average and up to 0.5, 32 changes of volume by 0.6 Å³ and up to 3.8, with transition metals' the worst, and 18 bindings with a vacancy by 0.07 eV and up to 0.2, and all three heats at saturation were 0.3 to 0.7 eV too high; no compound was checked."}, "notes": ["One atom of Cu took the place of one of Re or Ti in a supercell of 54 atoms that repeats every 9.3 Å, and the atoms were relaxed in the fixed cell. Each of two unlike sites was calculated.", "The values leave out spin–orbit coupling.", "The remaining notes are on the crystal's structure and ground state.", "A real form can lie above another if it is made at high pressure or temperature. DFT can also misrank two forms, as r²SCAN puts rutile above anatase, and hcp Co above bcc."], "values": {"replaces": "Re", "heat_of_solution_from_its_element_eV": -0.1, "chemical_potential_of_the_replaced_atom_for_that_heat_from_its_element_eV": -0.52, "heat_of_solution_at_saturation_eV": 0.1, "change_of_volume_Å3_per_solute_atom": -0.4, "strongest_binding_with_a_neighbouring_vacancy_that_is_not_rare_at_that_chemical_potential_eV": 0.37, "that_vacancy_is_of": "Re"}, "structure": {"cell": {"a": 3.104}, "sites": [["Ti", "1a", 0, 0, 0], ["Re", "1b", 0.5, 0.5, 0.5]], "relaxed_in": "r²SCAN", "starting_structure": "a measured one from the Crystallography Open Database"}, "ground_state": {"method": "r²SCAN", "program": "dft", "energy_above_hull_meV_per_atom": 49, "magnetic_order": "none"}, "notes_on_the_results": {"notes": ["Its heat of solution on Re is −0.10 eV, counted from fcc Cu (space group Fm-3m), so dissolving it gives off heat. That is for the growth of the host that favours the solute most, with a chemical potential, counted from the element at 0 K, of −0.52 eV for Re, in equilibrium with solid Ti₃Re₄ (structure by analogy) and solid Ti₅Re₄ (structure by analogy). The heat would be 1.96 eV on Ti, in the growth that favours each. At saturation the heat on Re is 0.10 eV, with chemical potentials, counted from the elements at 0 K, of −0.20 eV for Cu and −0.52 eV for Re, in equilibrium with solid Ti₃Re₄ (structure by analogy), solid Ti₅Re₄ (structure by analogy) and solid Ti₂ReCu₂ from our own calculations. That heat depends on how stable solid Ti₃Re₄, solid Ti₅Re₄ and solid Ti₂ReCu₂ really are, for which only a predicted structure was used. The higher the heat at saturation, the less dissolves.", "With the Cu on Re, relaxing moves the nearest atoms: 8 Ti by 0.03 Å outwards; 6 Re by 0.01 Å inwards. The Cu stays on the site, and as nearest neighbours has 8 Ti at 2.72 Å and 6 Re at 3.09 Å. By the cell's stress and the host's bulk modulus, each atom of Cu would shrink the crystal by 0.4 Å³, or 2% of a mean atom's volume. The Cu has next to no moment.", "On Ti the Cu would change the volume by −3.1 Å³, and has 8 Re at 2.65 Å and 6 Ti at 3.10 Å.", "Its binding energy with a vacancy of Re at 3.10 Å is 0.37 eV, so they attract. There the Cu, which is on Re, moves 0.05 Å away from the empty site. With other neighbours it is 0.21 eV for Ti at 2.69 Å. Each is counted from the solute and the vacancy in cells of their own, with every cell corrected for its strain. A lone vacancy takes 2.20 eV on Re and 4.82 eV on Ti, in the growth for which the heat of solution is given. A kind that takes over 0.3 eV more than the cheapest is rare, and its binding doesn't count.", "No site between the atoms was calculated. Each cell was relaxed again after the Cu, or a lone vacancy's neighbour, had been pushed 0.3 Å off its place, so that no symmetry could hold it. That gained no more than 0.02 eV. A lower form may still have been missed. Zero-point motion and the entropy of vibrations are left out.", "The remaining notes are on the crystal's structure and ground state.", "The crystal lies 49 meV per atom above another structure of this formula, one built by analogy with a form of TiMo, in space group Imma."]}, "run_times": {"this_property": ["Choice of a supercell: 2 s on 16 vCPUs (AMD EPYC).", "r²SCAN single point, 4 runs: from 4 s (2 atoms, 6,912 k-points) to 50 s (53 atoms, 3×3×3 k-mesh, spin-polarised) on 4 vCPUs, summing to 66 s.", "r²SCAN single point, 13 runs: from 21 s (53 atoms, 3×3×3 k-mesh, spin-polarised) to 4.1 min (53 atoms, 256 k-points) on 16 vCPUs (Intel Xeon), summing to 18 min.", "r²SCAN relaxation in a fixed cell, 17 runs (3×3×3 k-mesh): from 14 s (54 atoms, 3 steps) to 3.8 min (54 atoms, 5 steps) on 16 vCPUs (Intel Xeon), summing to 21 min.", "r²SCAN relaxation in a fixed cell (53 atoms, 3×3×3 k-mesh, 4 steps): 38 s on 4 vCPUs (Intel Xeon 6975P-C).", "Together these used 11 vCPU-hours.", "Its runs, timed or not, include those on the perfect crystal, but not any shared ones behind its elements' energies and its competing phases."]}}